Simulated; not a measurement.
{"formula": "Rb2BaPt2(CN)8", "space_group": "P4/mmm", "property": "lattice thermal conductivity", "of": {"temperature_K": 600}, "method": {"name": "the phonons' Boltzmann equation with three-phonon, four-phonon and isotope scattering, and wave-like tunnelling between branches, on forces from r²SCAN", "program": "The DFT code, phono3py 4.13 and FourPhonon 1.3, with our own scripts for the force constants", "known_error": "In our tests near 300 K, some in PBEsol, crystals that were too anharmonic for this method or had imaginary modes came out at 0.3 to 4 times the measured value."}, "notes": ["Wavevectors q are in the reciprocal axes of the conventional cell.", "The values leave out spin–orbit coupling.", "The remaining notes are on the crystal's structure and ground state.", "The gap in r²SCAN is typically 20 to 30% too narrow, by our tests.", "With spin–orbit coupling a gap in r²SCAN is usually too narrow, so it needn't be nearer the real one than the gap without."], "caution": "Some of these results are doubtful; see the notes after them.", "structure": {"cell": {"a": 7.819, "c": 6.968}, "sites": [["Rb", "2e", 0, 0.5, 0.5], ["Ba", "1a", 0, 0, 0], ["Pt", "2h", 0.5, 0.5, 0.2443], ["C", "8r", 0.3211, 0.3211, 0.2414], ["N", "8r", 0.216, 0.216, 0.2383]], "relaxed_in": "r²SCAN", "starting_structure": "a measured one from the Crystallography Open Database"}, "values": {"conductivity_W_per_m_K": null}, "ground_state": {"method": "r²SCAN", "program": "dft", "energy_above_hull_meV_per_atom": 39, "magnetic_order": "none"}, "notes_on_the_results": {"notes": ["The conductivity isn't settled, since at 600 K the calculated widths of its phonons are on average 73.2% of their frequencies, counting none as over 100%, and we trust this perturbation theory only up to 8%. Without four-phonon scattering, whose calculated rates are unsure once they are so high, the mean width would be 10.0%. The fitted force constants give no imaginary phonon.", "The solution itself came to 1.10 W/(m K), as a mean over directions. That and the figures below may be far off, and count as no values. In our tests, crystals that were too anharmonic mostly came out at 0.4 to 0.9 times their measured conductivities, but CuI at 4 times. The force constants were fitted to the forces in 64 randomly displaced supercells, with Born charges found by perturbation theory with r²SCAN.", "By direction, the solution came to 1.59 W/(m K) in the plane of a and b, and 0.12 along c.", "The heat capacity is 1.74 MJ/(m³ K). In displacements as large as classical thermal motion's, the cubic forces are 24% of the harmonic ones. The strongest bonds set that figure, which says little of a loosely held atom. Over all the modes, most of which carry little heat, the phonons' widths are on average 73.2% of their frequencies, and would be 10.0% without four-phonon scattering. Four-phonon collisions make 73% of the scattering of those that carry the heat.", "Half of the heat is carried by phonons below 26 cm⁻¹, and nine tenths below 103, in a spectrum that reaches 2226 and whose widest gap runs from 520 to 2176. Half is carried by free paths of over 1.6 nm, in modes that hold 0.65% of the heat capacity. Half is carried by phonons that are faster than 1.6 km/s, and half by those that live longer than 0.82 ps. These medians follow whichever modes still carry the heat, so more scattering can raise them. Those figures are of the mean over directions. In the worst one, half of the heat is carried by modes that hold 0.28% of the heat capacity, and the carriers' velocities have a median component that way of 1.2 km/s, and their lifetimes a median of 1.2 ps. In the best, those are 0.31%, 1.6 km/s and 0.74 ps.", "By frequency, in steps of 20 cm⁻¹ from zero, the shares of the heat are 29, 44, 7, 5, 4, 4 and 2%, with 5% above 140. By branch, counted from the lowest at each wavevector, the first 6 carry 18, 30, 24, 3, 2 and 1%, and the other 57 together 22%.", "These are the 8 modes with the largest shares of the heat on this mesh of 343 wavevectors, each with its number of equivalent wavevectors, its frequency, speed and lifetime, and their joint share: branch 3 at q = (1/7, 0, 0), ×4, 22 cm⁻¹, 3.5 km/s, 1.8 ps, 7.0%; branch 2 at q = (1/7, 0, 0), ×4, 14 cm⁻¹, 2.2 km/s, 4.2 ps, 6.5%; branch 3 at q = (0, 0, 1/7), ×2, 17 cm⁻¹, 2.4 km/s, 4.4 ps, 4.8%; branch 2 at q = (1/7, 0, 1/7), ×8, 16 cm⁻¹, 1.6 km/s, 2.7 ps, 4.3%; branch 3 at q = (1/7, 0, 1/7), ×8, 26 cm⁻¹, 2.9 km/s, 0.74 ps, 3.8%; branch 1 at q = (1/7, 0, 1/7), ×8, 15 cm⁻¹, 1.9 km/s, 1.6 ps, 3.4%; branch 3 at q = (1/7, 1/7, 0), ×4, 33 cm⁻¹, 3.1 km/s, 1.1 ps, 3.1%; branch 3 at q = (1/7, 1/7, 1/7), ×8, 34 cm⁻¹, 2.6 km/s, 0.63 ps, 2.2%. The modes nearest Γ also stand for the longer waves that the mesh misses, so their shares, and those of the lowest frequencies, depend on the mesh. The four-phonon rates are sampled at random, so the lifetime and share of a mode that is scattered mostly that way can be far off.", "It would be 24% higher without four-phonon scattering, the same with one isotope of each element, and the same by relaxation times, which treat every collision as resisting the flow. Tunnelling between modes gives 94% of it, or 1.0 W/(m K), which is left out of the shares of the heat above. In grains of 100 nm, whose walls scatter every phonon, it is 1.10 W/(m K), or 100% as much. That includes 1.0 W/(m K) of tunnelling, which was calculated again with the walls' scattering added to the modes' widths. Of the heat in those grains, tunnelling aside, half is carried below 26 cm⁻¹ and nine tenths below 105, and the lowest three branches carry 71%. With tunnelling, the conductivity within such a grain is 1.59 W/(m K) along a, 1.59 along b and 0.12 along c. Tunnelling isn't calculated again for the mean values without four-phonon scattering and with one isotope of each element, but is held at 1.0 W/(m K).", "By the fitted force constants, the lowest optical mode at Γ is 41 cm⁻¹, moving the atoms mostly perpendicular to c, with 60% of its kinetic energy on Pt, 24% on N and 16% on C; and the lowest mode of the waves that double the cell, at R, is 25 cm⁻¹, moving the atoms mostly perpendicular to c, with 44% of its kinetic energy on Pt, 22% on Rb, 20% on N and 13% on C. Under 40 cm⁻¹ the fit can be off by tens of cm⁻¹, and can hide a weak instability. A mode can be low because its atoms are heavy, so these shares needn't show which atom is held most loosely.", "At 600 K its phonons are strongly damped. Heat then also shifts their frequencies, which is left out, and can change the value by a third or more. The widths and the four-phonon share may be too high, and the conductivity too low, since the crystal has stiff bonds, with phonons up to 2226 cm⁻¹, and where such bonds swing, as in a molecular ion, this method can overstate four-phonon scattering.", "A separate calculation of its harmonic spectrum, by frozen waves, found no imaginary mode at its own wavevectors."]}, "run_times": {"this_property": ["Drawing of randomly displaced supercells: 1 s on 4 vCPUs (AMD EPYC).", "r²SCAN single point, 68 runs: from 6 s (63 atoms, 4 k-points) to 31 s (105 atoms, 2×2×2 k-mesh) on 16 vCPUs, summing to 15 min.", "r²SCAN DFPT permittivity and Born charges with their ground state (21 atoms, 36 k-points, 6×6×6 k-mesh for the density and further k-points of its own for the field's response): 50 s on 16 vCPUs (AMD EPYC).", "phono3py and FourPhonon, phonon Boltzmann transport with three-phonon scattering and randomly sampled four-phonon processes, after a fit of force constants to given forces (21 atoms, 343 three-phonon q-points): 3.9 min on 16 vCPUs (AMD EPYC).", "Together these used 5.3 vCPU-hours."]}}